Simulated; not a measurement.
{"formula": "SrMoN3", "space_group": "P1", "property": "point defect", "of": {"defect": "Mo vacancy", "site": ["Mo", "1a", 0.4763, 0.5125, 0.984]}, "method": {"name": "r²SCAN supercell at one k-point, searched from several starting structures in PBEsol, corrected for its size, and set against HSE06's band edges", "program": "VASP 6.6.1, with our DFT code for the band edges and the permittivity, and pydefect 0.10.1 for the correction"}, "notes": ["Two or more of the vacancy's holes can bond the anions around it in many ways, and the search began from few of those. In our tests on cations' vacancies a wider one lowered some states by over 1 eV, and changed the stable charges of 25 of 38, mostly by adding a positive one low in the gap. So at the charges that hold that many holes the energy may be too high, and a stable charge or a level may be missing or wrong."], "caution": "Some of these results are doubtful; see the notes after them.", "structure": {"cell": {"a": 3.665, "b": 6.319, "c": 6.616, "alpha": 109.94, "beta": 96.42, "gamma": 90.7}, "sites": [["Sr", "1a", 0, 0, 0], ["Sr", "1a", 0.0637, 0.5366, 0.4672], ["Mo", "1a", 0.4763, 0.5125, 0.984], ["Mo", "1a", 0.5392, 0.037, 0.4802], ["N", "1a", 0.0642, 0.1056, 0.4229], ["N", "1a", 0.5127, 0.337, 0.1422], ["N", "1a", 0.5221, 0.8096, 0.1673], ["N", "1a", 0.5531, 0.8701, 0.6455], ["N", "1a", 0.6517, 0.3822, 0.6819], ["N", "1a", 0.9462, 0.4907, 0.8427]], "relaxed_in": "r²SCAN", "starting_structure": "a calculated one from the Alexandria database"}, "values": {"host_band_gap_eV": 1.42, "stable_charges": [4, 3, 2, 1, 0], "further_charges_may_be_stable": true, "transition_levels": [{"charges": "+4/+3", "above_valence_band_eV": 0.06, "below_conduction_band_eV": 1.36}, {"charges": "+3/+2", "above_valence_band_eV": 0.56, "below_conduction_band_eV": 0.86}, {"charges": "+2/+1", "above_valence_band_eV": 0.88, "below_conduction_band_eV": 0.54}, {"charges": "+1/0", "above_valence_band_eV": 1.41, "below_conduction_band_eV": 0.01}], "formation_energy_with_fermi_level_at_valence_band_top_eV": {"+4": 0.07, "+3": 0.13, "+2": 0.69, "+1": 1.58, "0": 2.99}, "formation_energy_with_fermi_level_in_mid_gap_eV": 2.12, "growth_for_these_energies": {"chemical_potentials_from_elements_at_0_K_eV": {"Mo": -1.42}, "in_equilibrium_with": ["the phases into which the crystal would decompose, in its place", "solid Sr₂Mo₂N₅ (structure by analogy)", "solid Sr₃Mo₂N₆ (structure by analogy)"]}, "opposite_growth": {"chemical_potentials_from_elements_at_0_K_eV": {"Mo": -1.38}, "in_equilibrium_with": ["the phases into which the crystal would decompose, in its place", "solid Sr₂Mo₂N₅ (structure by analogy)", "solid Sr₂Mo₆N₉ from our own calculations"], "adds_to_formation_energy_eV": 0.04}, "unpaired_electrons": {"+4": 0, "+3": 1, "+2": null, "+1": 1, "0": null}, "capture_of_a_carrier": {"charge_before": 3, "captures": "electron", "zero_phonon_line_eV": 0.86, "relaxation_energy_eV": 0.39, "mean_phonon_energy_meV": 58, "huang_rhys_factor": null, "classical_barrier_to_nonradiative_capture_eV": 0.15, "emission_peak_if_radiative_eV": 0.48, "emission_width_at_300_K_eV": 0.39}}, "ground_state": {"method": "r²SCAN", "program": "our DFT code", "energy_above_hull_meV_per_atom": 54, "magnetic_order": "none"}, "notes_on_the_results": {"notes": ["Charges from +4 to −4 were calculated, in a supercell of 60 atoms whose images lie 9.7 Å apart. There, at one mean-value k-point, away from Γ, VASP relaxed 32 defect structures with PBEsol, and then, with r²SCAN, the best at each charge that the defect held. A relaxation stops, often at its first step in the second functional, once it is predicted to gain under 4 meV more in the first or 8 meV in the second, and that gain is counted. One that runs out of steps may have up to 50 meV left. The size correction (after Kumagai and Oba) uses a static permittivity of 13 to 22 by axis. Of two sites it is on the one that is lowest at a charge of 0, by 2.23 eV in PBEsol. Its other charges were started only there, and on another site its levels may differ.", "Aligned by the mean electrostatic potential, HSE06's valence-band top lies 0.44 eV below r²SCAN's, and its conduction-band bottom 0.15 eV above r²SCAN's, whose gap is 0.84 eV with the supercell's settings. Unless it is said below, a deep level stays put while those edges move, so its depth changes by that edge's shift.", "At a charge of 0 the electron has a wide orbital made of the band's own states, so that electron's energy is counted from the conduction-band bottom, and moves with it from r²SCAN to HSE06.", "At a charge of 0, with two unpaired electrons and 44% of the atoms' spin on two N and one Mo, one N atom nearby moves 1.0 Å towards the site, and then has 1 N at 1.15 Å, while one other N atom moves 0.9 Å towards the site. At a charge of +1, with one unpaired electron and 49% of the atoms' spin on two N, one N atom nearby moves 1.0 Å towards the site, and then has 1 N at 1.14 Å, while one other N atom moves 1.0 Å towards the site. At a charge of +2, with two unpaired electrons and 67% of the atoms' spin on four N, one N atom nearby moves 1.0 Å towards the site, and then has 1 N at 1.13 Å, while one other N atom moves 1.0 Å towards the site. At a charge of +3, with one unpaired electron and 66% of the atoms' spin on four N and one Mo, one N atom nearby moves 1.7 Å, into the empty site, and then has 1 N at 1.13 Å. At a charge of +4, one N atom nearby moves 1.6 Å, into the empty site, and then has 1 N at 1.13 Å.", "By these energies the crystal can't form from N₂ at 1000 K and 1 bar (−1.03 eV for N), so, of the growths that its competing phases allow, the one that needs the least of that gas is taken, whether or not it is the best. These energies put the crystal 53 meV per atom above its competing phases of other formulas, so it is taken as level with them, which narrows the chemical potentials' range or fixes them.", "At a charge of +3 the defect can capture an electron from the conduction-band bottom, which frees 0.86 eV. The atoms then move, by 6.1 amu^½ Å in mass-weighted distance, and give 0.39 eV to phonons, so the emission peaks at 0.48 eV. Of that relaxation, 0.05 eV is the correction for the cell's size, mostly for the ions' polarisation beyond it. The motion and its forces are only those within the cell. By the forces that set off that motion, the phonons' mean energy is 58 meV, and so the Huang–Rhys factor is 6.7. That makes the band 0.35 eV wide at half its height in the cold, and 0.39 eV at 300 K. The two states' parabolas cross 0.15 eV up, which is the classical barrier to capture without light. Any error in HSE06's gap passes into these energies. Stiff modes rule the phonons' mean energy, and far softer ones the atoms' motion, so that Huang–Rhys factor can't be trusted. In our tests in GaN, this method's emission peaks were 0.15 to 0.9 eV too low.", "The spin isn't settled, since with no unpaired electrons the charge of +2 lies only about 0.05 eV higher than with two; and with no unpaired electrons the charge of 0 lies only about 0.05 eV higher than with two. That near the valence-band top, and at so high a charge, (+4/+3) may not lie in the gap at all, given the error of the correction for the cell's size.", "With the Fermi level at the valence-band top, the formation energy is 4.53 eV at a charge of −1, 6.52 eV at −2, 8.18 eV at −3 and 10.57 eV at −4. By these runs those charges are never stable, and in a larger cell the defect may not keep them.", "No growth is in equilibrium with so unstable a crystal. Its own atoms' chemical potentials are on average 0.05 eV higher than those that are used, and one element's may be many times that, which would shift the formation energies, but not the levels.", "The level (+4/+3) lies inside r²SCAN's own valence band, and would leave the gap if it moved with that edge to HSE06's. By this method, the last hole at a charge of +4 is bound hardly more deeply, if at all, than one that traps itself in the perfect crystal, which gains perhaps 0.24 eV with its self-interaction avoided. So it may belong or pass to the host, and that charge may not be stable. Each charge's spin was chosen at a k-point that splits degenerate levels, and in PBEsol unless another came close there, so a higher one may be the true one. Only the nearest neighbours are listed, so longer bonds may be left out.", "The remaining notes are on the crystal's structure and ground state.", "Learned potentials relaxed some other structures of this formula and put them higher, and DFT didn't calculate them, so one may still be lower.", "At its size, the gap in r²SCAN is typically 20 to 40% too narrow, by our tests, and can be under half the real one."], "on_the_method": {"known_error": "This sort of defect wasn't checked systematically, but donors' levels deeper than 0.1 eV were 0.4 eV from measured ones on average, and anion vacancies' 0.6 eV; formation energies were 0.5 eV off for Schottky and Frenkel pairs, nearly all in halides, and a like calculation of neutral oxygen vacancies was 0.8 eV off."}}, "run_times": {"this_property": ["Our DFT code, r²SCAN single point (10 atoms, 60 k-points): 8 s on 4 vCPUs (AMD EPYC).", "Our DFT code, HSE06 single point with band energies (10 atoms, 128 k-points, bands at 4 k-points): 2.5 min on 16 vCPUs (AMD EPYC).", "Our DFT code, r²SCAN single point with band energies (10 atoms, 128 k-points, bands at 4 k-points): 14 s on 4 vCPUs (AMD EPYC).", "Our DFT code, r²SCAN DFPT Γ-point phonons, permittivity and Born charges with their ground state (10 atoms, 180 k-points, further k-points of its own for the field's response): 71 s on 16 vCPUs (AMD EPYC).", "pydefect, finite-size charge corrections, 42 runs: 2 to 4 s each on 4 vCPUs, summing to 1.7 min.", "Its runs, timed or not, include those on the perfect crystal, and any on an element, but not those behind its hull of competing phases."]}}